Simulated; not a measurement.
{"formula": "Cd3ZnCl8", "space_group": "R-3m", "property": "orbital make-up of the electronic states", "method": {"name": "r²SCAN+rVV10, with Löwdin's projections of the states", "program": "our DFT code", "known_error": "In our tests on 61 crystals, our DFT code and VASP agreed within 0.05 eV on a centre and 1 point on a share nine times in ten, but another choice of orbitals often changes a share by 10 to 60% of itself, and typically moves a centre by 0.1 eV, or by 0.3 for an early metal's d and 0.7 for a metal's p."}, "notes": ["Our DFT code projects the states on free atoms' orbitals, made orthogonal by Löwdin's method, and our own script averages over energy, so counts and shares are approximate.", "A shell's centre is the mean energy of the middle 80% of its filled states, over all its element's atoms, and its marks are the means around their 10% and 90% points. Its count includes its share of the bonds, so a formally empty shell has one too.", "In our tests against measurement (in arXiv:1505.05245 and arXiv:2007.11150), r²SCAN put the d states of Zn and Cd 1.6 to 3.2 eV too high.", "Energies are from the valence-band top, and states are counted down to −17 eV. A shell may have gaps between its marks, so its centre is a mean and needn't be a level. Weight in a distant band can pull a mark far out, and the centre too.", "The shares of the highest filled and the lowest empty state are means over any states that are degenerate with them. Those within 0.3 eV can differ, since a flatter band nearby can outweigh that state.", "The remaining notes are on the crystal's structure and ground state.", "The gap of a halide in r²SCAN+rVV10 is typically 25 to 35% too narrow, by our tests."], "caution": "Some of these results are doubtful; see the notes after them.", "structure": {"cell": {"a": 7.523, "c": 17.482}, "sites": [["Cd", "9d", 0.5, 0, 0.5], ["Zn", "3b", 0, 0, 0.5], ["Cl", "6c", 0, 0, 0.2495], ["Cl", "18h", 0.1576, 0.8424, 0.5803]], "relaxed_in": "r²SCAN+rVV10", "starting_structure": "a calculated one from the Alexandria database"}, "values": {"filled_shells": {"Cd 4d": {"electrons_per_atom": 10.0, "centre_eV": -6.46, "lower_mark_eV": -6.7, "upper_mark_eV": -5.8}, "Zn 3d": {"electrons_per_atom": 10.0, "centre_eV": -4.83, "lower_mark_eV": -5.0, "upper_mark_eV": -4.0}, "Cl 3p": {"electrons_per_atom": 5.6, "centre_eV": -1.48, "lower_mark_eV": -3.6, "upper_mark_eV": -0.2}}, "shares_within_0.3_eV_of_the_valence_band_top_percent": {"Cl 3p": 94, "Cd 4d": 4, "Zn 3d": 1, "the rest": 1}, "shares_within_0.3_eV_of_the_conduction_band_bottom_percent": {"Cl 3p": 18, "the rest": 82}, "shares_of_the_highest_filled_state_percent": {"Cl 3p": 94, "Cd 4d": 5, "Zn 3d": 1}, "shares_of_the_lowest_empty_state_percent": {"Cl 3p": 16, "the rest": 84}}, "ground_state": {"method": "r²SCAN+rVV10", "program": "our DFT code", "energy_above_hull_meV_per_atom": 13, "magnetic_order": "none"}, "notes_on_the_results": {"notes": ["The rest of the states lies in shells that aren't named, such as most elements' outer s, or in no orbital, as between the atoms. At the conduction-band bottom it is so large that the named shells are a poor description. Most metals' empty p shells aren't projected on, so their neighbours' counts and shares take in part of that weight."]}, "run_times": {"this_property": ["Our DFT code, r²SCAN+rVV10 single point with density of states (12 atoms, 4×4×4 k-mesh, 9×9×9 k-mesh for the density of states): 19 s on 16 vCPUs (Intel Xeon)."]}}